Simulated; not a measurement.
{"formula": "Cs2Rb2P2O7", "space_group": "C2/m", "property": "refractive index and optical absorption", "method": {"name": "r²SCAN by independent particles, moved to HSE06's gap, without excitons, local fields, phonons or spin–orbit coupling", "program": "dft", "known_error": "In our tests on 54 crystals with direct gaps over 1.2 eV, it missed the refractive index measured below the gap by 3% on average, while Abbe numbers were about a quarter too high, and absorption near the edge was often only half the measured."}, "notes": ["The onsets share the error of HSE06's gap. In our tests on 19 crystals other than halides to which it gave over 6 eV, HSE06 missed the measured gap, mostly an edge of absorption, by 0.65 eV on average, and was usually too narrow.", "The remaining notes are on the crystal's structure and ground state.", "The gap in r²SCAN is typically 20 to 30% too narrow, by our tests."], "caution": "The crystal's structure or ground state is in some doubt; see the notes after the results.", "structure": {"cell": {"a": 10.404, "b": 6.699, "c": 7.393, "beta": 105.57}, "sites": [["Cs", "2a", 0, 0, 0], ["Cs", "2c", 0, 0, 0.5], ["Rb", "4i", 0.3282, 0, 0.2992], ["P", "4i", 0.3753, 0, 0.8085], ["O", "2b", 0, 0.5, 0], ["O", "4i", 0.249, 0, 0.8732], ["O", "8j", 0.1057, 0.3123, 0.2986]], "relaxed_in": "r²SCAN", "starting_structure": "a calculated one from the Open Quantum Materials Database"}, "values": {"refractive_index_at_long_wavelengths": 1.6, "electronic_permittivity": 2.55, "refractive_index_at_589_nm": 1.61, "birefringence_at_long_wavelengths": 0.007, "birefringence_at_589_nm": 0.008, "abbe_number": 70, "onset_of_direct_absorption_at_1_per_μm_eV": 7.15, "onset_above_band_gap_eV": 0.97, "onset_of_direct_absorption_at_10_per_μm_eV": 7.69, "direct_absorption_at_589_nm_per_μm": 0, "efficiency_of_an_ideal_solar_cell_0.5_μm_thick_by_direct_absorption_percent": 0.0}, "ground_state": {"method": "r²SCAN", "program": "dft", "energy_above_hull_meV_per_atom": 20, "magnetic_order": "none"}, "notes_on_the_results": {"notes": ["Every transition is moved up by 0.98 eV, which makes the least direct gap 6.18 eV, as in HSE06. That is also its band gap.", "The transition across r²SCAN's least direct gap, at Γ, is weak: its Kane energy 2|p|²/m is 0.02 eV, as a mean over polarisations. The first transition at that point whose mean Kane energy is 1 eV or more lies 1.61 eV higher.", "Direct absorption that is under 1 per μm, but can still matter in a thick piece, begins at the least direct gap of 6.18 eV.", "Some polarisation reaches 1 per μm at 7.11 eV, and at 7.42 eV all of them do, a spread of 0.31 eV. The first polarisation lies along b and the last at 41° from c, 90° apart.", "Up to 13 eV, the mean ε₂, smoothed by 0.1 eV, has a peak of 2.8 at 10.1 eV.", "The remaining notes are on the crystal's structure and ground state.", "Another structure of this formula, one from OQMD in space group C2/m too but with its atoms arranged differently, lies 19 meV per atom below the crystal."]}, "run_times": {"this_property": ["HSE06 single point with band energies (13 atoms, 3×3×3 k-mesh, bands at 6 k-points): 22 s on 16 vCPUs (Intel Xeon).", "r²SCAN single point with independent-particle optics (13 atoms, 75 k-points, 93 bands, k·p interpolation between the k-points): 53 s on 4 vCPUs (Intel Xeon).", "r²SCAN single point with independent-particle optics (13 atoms, 75 k-points, 1 k-point for the optics, 30 empty bands): 22 s on 4 vCPUs (Intel Xeon).", "Together these used 11 vCPU-minutes."]}}